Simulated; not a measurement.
{"formula": "Hf2AlN", "space_group": "P6_3/mmc", "property": "orbital make-up of the electronic states", "method": {"name": "r²SCAN, with Löwdin's projections of the states", "program": "our DFT code", "known_error": "In our tests on 61 crystals, our DFT code and VASP agreed within 0.05 eV on a centre and 1 point on a share nine times in ten, but another choice of orbitals often changes a share by 10 to 60% of itself, and typically moves a centre by 0.1 eV, or by 0.3 for an early metal's d and 0.7 for a metal's p."}, "notes": ["Our DFT code projects the states on free atoms' orbitals, made orthogonal by Löwdin's method, and our own script averages over energy, so counts and shares are approximate.", "A shell's centre is the mean energy of the middle 80% of its filled states, over all its element's atoms, and its marks are the means around their 10% and 90% points. Its count includes its share of the bonds, so a formally empty shell has one too.", "What a shell has below the lowest energy that is counted, as in the 2s bands of N, O and F, is left out, so its count can be short.", "Energies are from the Fermi level, and states are counted down to −12 eV. A shell may have gaps between its marks, so its centre is a mean and needn't be a level. Weight in a distant band can pull a mark far out, and the centre too.", "Densities of states are of both spins, and are converged to about 5%, except beside narrow peaks and in dips. Those at the Fermi level are averaged over about 0.1 eV, so beside a steep edge they take in its tail.", "The rest of the states lies in shells that aren't named, such as most elements' outer s, or in no orbital, as between the atoms. Most metals' empty p shells aren't projected on, so their neighbours' counts and shares take in part of that weight.", "These states are calculated without spin–orbit coupling, which would split Hf 5d."], "structure": {"cell": {"a": 3.184, "c": 14.238}, "sites": [["Hf", "4f", "1/3", "2/3", 0.5897], ["Al", "2c", "1/3", "2/3", 0.25], ["N", "2a", 0, 0, 0]], "relaxed_in": "r²SCAN", "starting_structure": "a calculated one from the Alexandria database"}, "values": {"filled_shells": {"Hf 5d": {"electrons_per_atom": 2.8, "centre_eV": -2.97, "lower_mark_eV": -6.5, "upper_mark_eV": -0.6}, "Al 3p": {"electrons_per_atom": 2.2, "centre_eV": -2.8, "lower_mark_eV": -6.5, "upper_mark_eV": -1.1}, "N 2p": {"electrons_per_atom": 4.0, "centre_eV": -5.77, "lower_mark_eV": -7.1, "upper_mark_eV": -4.3}}, "states_at_the_fermi_level_per_eV_per_atom": 0.32, "mean_states_per_eV_per_atom_in_ranges_from_the_fermi_level": {"−1.5 to 0 eV": 0.4, "−0.3 to 0 eV": 0.31, "0 to 0.3 eV": 0.34, "0 to 1.5 eV": 0.37}, "shares_at_the_fermi_level_percent": {"Hf 5d": 77, "Al 3p": 12, "N 2p": 4, "the rest": 6}, "states_at_the_fermi_level_per_eV_per_atom_of_its_element": {"Hf 5d": 0.49, "Al 3p": 0.15, "N 2p": 0.057}}, "ground_state": {"method": "r²SCAN", "program": "our DFT code", "energy_above_hull_meV_per_atom": 34, "magnetic_order": "none"}, "notes_on_the_results": {"notes": ["Within 1.5 eV of the Fermi level the density of states, per eV and atom and averaged over about 0.1 eV, is highest (0.86) at the lower end of that range. Within 1.5 eV of the Fermi level it is lowest (0.26) at +0.75 eV."]}, "run_times": {"this_property": ["Our DFT code, r²SCAN single point with density of states (8 atoms, 507 k-points, 2,880-point k-mesh for the density of states): 37 s on 4 vCPUs (AMD EPYC)."]}}